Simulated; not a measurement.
{"formula": "ZrMo2", "space_group": "Fd-3m", "property": "surface energy and work function", "of": {"face": "(1 0 0)", "terminations": ["Zr, with 2 Mo at 0.95 Å beneath it as cut", "2 Mo, with Zr at 0.95 Å beneath it as cut"]}, "method": {"name": "r²SCAN on a slab", "program": "dft", "known_error": "In our r²SCAN tests, work functions were 0.2 eV too low on average and up to 0.7 (37 faces of 16 crystals), and five elements' mean surface energies within 21% of measurement; compounds' are untested."}, "notes": ["The surface stress is rough: in our test on one face of a metal, it went from 0.8 to 1.9 N/m with the mesh and the thickness.", "The cut breaks 34.7 Zr–Mo (3.15 Å), 13.9 Mo–Mo (2.69 Å) and 6.9 Zr–Zr (3.29 Å) bonds per nm², for the two new faces together.", "The slab's two sides differ, so its energy and stress are their means, and any pair of numbers is in the order of the terminations.", "The slab is bare and stoichiometric. A learned potential (PET-OMat) chose its cut and starting positions, from which r²SCAN relaxed it, with its middle held. A reconstruction may have been missed, and no other thickness was tried."], "caution": "The crystal's structure or ground state is in some doubt; see the notes after the results.", "structure": {"origin_choice": 2, "cell": {"a": 7.597}, "sites": [["Zr", "8a", 0.125, 0.125, 0.125], ["Mo", "16d", 0.5, 0.5, 0.5]], "relaxed_in": "r²SCAN", "starting_structure": "a measured one from the Crystallography Open Database", "slab": {"atoms": 24, "thickness_A": 15.2, "surface_cell": {"a": 5.37, "b": 5.37, "gamma": 90.0}}}, "values": {"mean_surface_energy_J_per_m2": 2.91, "work_function_eV": [3.43, 3.67], "mean_tensile_surface_stress_averaged_over_directions_N_per_m": 2.4, "outer_atoms_move_out_from_slab_middle_A": [{"Zr": -0.25}, {"Mo": -0.14}]}, "ground_state": {"method": "r²SCAN", "program": "dft", "energy_above_hull_meV_per_atom": 0, "magnetic_order": "none"}, "notes_on_the_results": {"notes": ["Another cut of this face gives 2.81 J/m².", "The remaining notes are on the crystal's structure and ground state.", "Learned potentials relaxed some other structures of this formula and put them higher, and DFT didn't calculate them, so one may still be lower."]}, "run_times": {"this_property": ["The learned potential PET-OMat, first guess at the structure, which DFT may not use (6 atoms): 7 s on 4 vCPUs (Intel Xeon).", "The learned potential PET-OMat, screening and relaxations of candidate slabs, 4 runs (at most 112 atoms): from 32 s (1 face) to 2.3 min (7 faces) on 16 vCPUs (AMD EPYC), summing to 4.0 min.", "r²SCAN relaxation in a fixed cell, 2 runs (cell with vacuum, 5 steps): 76 s (24 atoms, 49 k-points) and 8.7 min (30 atoms, 35 k-points) on 4 vCPUs.", "r²SCAN relaxation in a fixed cell, 4 runs (cell with vacuum): from 74 s (48 atoms, 28 k-points, 6 steps) to 2.8 min (60 atoms, 20 k-points, 5 steps) on 16 vCPUs, summing to 7.2 min.", "r²SCAN single point, 8 runs: from 46 s (6 atoms, 1,815 k-points) to 4.8 min (12 atoms, 1,188 k-points) on 4 vCPUs, summing to 18 min.", "r²SCAN single point, 4 runs: from 62 s (12 atoms, 1,200 k-points) to 6.2 min (60 atoms, 48 k-points, cell with vacuum) on 16 vCPUs (Intel Xeon), summing to 11 min.", "Together these used 7.7 vCPU-hours.", "These runs were for 6 cuts of its faces together."]}}